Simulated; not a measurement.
{"formula": "Ba2NdRuO6", "space_group": "C2/m", "property": "Bader charges", "method": {"name": "r²SCAN, with Bader's analysis of the density", "program": "our DFT code", "known_error": "In our tests on ten compounds of lanthanides with 4f in the core, our DFT code's charge on the lanthanide was 0.03 to 0.08 e higher than VASP's, and no other element's differed by more."}, "notes": ["A Bader charge is not an oxidation state: in a salt it's usually smaller, and in an alloy it also counts how the atoms share the space.", "Our own script averages the atoms' charges, and gives any maximum of the density on a bond between two like atoms of a non-metal or metalloid to those atoms.", "The remaining notes are on the crystal's structure and ground state.", "Nd is calculated as trivalent, with its 4f electrons held in the core, so their moment and levels are left out. Its PAW file is pslibrary's, regenerated with an added f projector that was set by agreement with VASP.", "r²SCAN can choose the wrong magnetic order, or give one to a crystal that really has none."], "caution": "The crystal's structure or ground state is in some doubt; see the notes after the results.", "values": {"mean_charges_e": {"Ba": 1.58, "Nd": 2.14, "Ru": 2.15, "O": -1.24}, "mean_basin_volumes_Å3": {"Ba": 23.3, "Nd": 15.6, "Ru": 9.7, "O": 13.7}}, "structure": {"cell": {"a": 10.4, "b": 5.999, "c": 6.043, "beta": 125.31}, "sites": [["Ba", "4i", 0.2487, 0, 0.7468], ["Nd", "2a", 0, 0, 0], ["Ru", "2d", 0, 0.5, 0.5], ["O", "4i", 0.2716, 0, 0.228], ["O", "8j", 0.0227, 0.2699, 0.2951]], "relaxed_in": "r²SCAN", "starting_structure": "a calculated one from the Materials Project"}, "ground_state": {"method": "r²SCAN", "program": "our DFT code", "energy_above_hull_meV_per_atom": 0, "magnetic_order_without_4f_moments": "antiferromagnetic"}, "notes_on_the_results": {"notes": ["The remaining notes are on the crystal's structure and ground state.", "Without a U, the gap in r²SCAN of a compound with moments on an open d shell can be several times too narrow.", "The ground state leaves out spin–orbit coupling, which is strong on Ru, and can change or remove the moments, and with them the order and any gap."]}, "run_times": {"this_property": ["Our DFT code, r²SCAN single point with Bader charges (20 atoms, 120 k-points, spin-polarised): 46 s on 16 vCPUs (AMD EPYC)."]}}